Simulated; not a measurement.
{"formula": "SmTe", "space_group": "Fm-3m", "property": "sound and Debye temperature", "units": {"longitudinal speed of sound": "km/s", "transverse speed of sound": "km/s", "Debye temperature": "K"}, "notes": ["The starting structure is a measured one from the Crystallography Open Database, with 2 atoms in the primitive cell.", "Its ground states have the 4f electrons of Sm in the valence, without multiplets, so a moment is a spin moment alone. The real Sm²⁺ ion has no moment in its ground state, since its orbital moment cancels its spin. So the magnetic order here isn't real, though in our tests with r²SCAN+U it moved the gap by 0.5 eV.", "The ground states with a U are in r²SCAN+U (U = 5 eV on Sm), LDA+U (U = 5 eV on Sm), PBE+U (U = 5 eV on Sm) and PBEsol+U (U = 5 eV on Sm).", "Each ground state has the lowest of a few collinear magnetic orders, which needn't be the real crystal's.", "A method without structure_from relaxed the crystal itself. Its time sums all of its runs on this crystal, with any search of magnetic orders. A method with structure_from starts from that ground state, whose runs its time leaves out, and so does one with relaxed_again_from, which then relaxes the crystal by its own method. Runs on elements and free atoms, which many crystals share, are mostly left out too. Machines differ, so like runs' times can differ severalfold. K-points are counted before symmetry."], "notes_on_several_methods": [{"methods": ["PBE, from the elastic constants", "PBEsol, from the elastic constants", "revPBE, from the elastic constants", "RPBE, from the elastic constants"], "note": "The ground state's runs didn't search the filling of the open d or f shell, so a state of lower energy, perhaps with a gap, may have been missed."}], "calculated": {"GGAs": [{"method": "PBE, from the elastic constants", "program": "dft", "structure_from": "PBE", "calculation": "Christoffel's equation for sound", "magnetic_order_of_its_ground_state": "ferromagnetic", "values": {"longitudinal speed of sound": 3.17, "transverse speed of sound": 1.89, "Debye temperature": 185}, "vCPU_hours": 0.43, "longest_run": "PBE relaxation in a fixed cell for the elastic constants (2 atoms, 18×18×18 k-mesh, spin-polarised, 1 step): 53 s on 16 vCPUs (Intel Xeon)"}, {"method": "PBEsol, from the elastic constants", "program": "dft", "structure_from": "PBEsol", "calculation": "Christoffel's equation for sound", "magnetic_order_of_its_ground_state": "ferromagnetic", "values": {"longitudinal speed of sound": 3.27, "transverse speed of sound": 1.91, "Debye temperature": 188}, "vCPU_hours": 0.18, "longest_run": "PBEsol relaxation in a fixed cell for the elastic constants (2 atoms, 18×18×18 k-mesh, spin-polarised, 1 step): 21 s on 16 vCPUs (AMD EPYC)"}, {"method": "revPBE, from the elastic constants", "program": "dft", "structure_from": "revPBE", "calculation": "Christoffel's equation for sound", "magnetic_order_of_its_ground_state": "ferromagnetic", "values": {"longitudinal speed of sound": 3.07, "transverse speed of sound": 1.86, "Debye temperature": 181}, "vCPU_hours": 0.39, "longest_run": "revPBE relaxation in a fixed cell for the elastic constants (2 atoms, 18×18×18 k-mesh, spin-polarised, 1 step): 57 s on 16 vCPUs (Intel Xeon)"}, {"method": "RPBE, from the elastic constants", "program": "dft", "structure_from": "RPBE", "calculation": "Christoffel's equation for sound", "magnetic_order_of_its_ground_state": "ferromagnetic", "values": {"longitudinal speed of sound": 3.04, "transverse speed of sound": 1.84, "Debye temperature": 179}, "vCPU_hours": 0.42, "longest_run": "RPBE relaxation in a fixed cell for the elastic constants (2 atoms, 18×18×18 k-mesh, spin-polarised, 1 step): 65 s on 16 vCPUs (Intel Xeon)"}], "functionals with a Hubbard U": [{"method": "LDA+U, from the elastic constants", "program": "dft", "structure_from": "LDA+U", "calculation": "Christoffel's equation for sound", "magnetic_order_of_its_ground_state": "ferromagnetic", "values": {"longitudinal speed of sound": 3.3, "transverse speed of sound": 1.96, "Debye temperature": 194}, "vCPU_hours": 0.51, "longest_run": "LDA+U relaxation in a fixed cell for the elastic constants (2 atoms, 18×18×18 k-mesh, spin-polarised, 1 step): 59 s on 16 vCPUs (Intel Xeon)"}, {"method": "PBE+U, from the elastic constants", "program": "dft", "structure_from": "PBE+U", "calculation": "Christoffel's equation for sound", "magnetic_order_of_its_ground_state": "ferromagnetic, undecided", "values": {"longitudinal speed of sound": 3.14, "transverse speed of sound": 1.86, "Debye temperature": 181}, "vCPU_hours": 0.36, "longest_run": "PBE+U relaxation in a fixed cell for the elastic constants (2 atoms, 18×18×18 k-mesh, spin-polarised, 1 step): 47 s on 16 vCPUs (Intel Xeon)"}, {"method": "PBEsol+U, from the elastic constants", "program": "dft", "structure_from": "PBEsol+U", "calculation": "Christoffel's equation for sound", "magnetic_order_of_its_ground_state": "ferromagnetic, undecided", "values": {"longitudinal speed of sound": 3.22, "transverse speed of sound": 1.91, "Debye temperature": 188}, "vCPU_hours": 0.38, "longest_run": "PBEsol+U relaxation in a fixed cell for the elastic constants (2 atoms, 18×18×18 k-mesh, spin-polarised, 1 step): 41 s on 16 vCPUs (Intel Xeon)"}, {"method": "r²SCAN+U, from the elastic constants", "program": "dft", "structure_from": "r²SCAN+U", "calculation": "Christoffel's equation for sound", "magnetic_order_of_its_ground_state": "antiferromagnetic", "values": {"longitudinal speed of sound": 3.29, "transverse speed of sound": 1.95, "Debye temperature": 190}, "vCPU_hours": 0.086, "longest_run": "r²SCAN+U relaxation in a fixed cell for the elastic constants (4 atoms, 108 k-points, spin-polarised, 1 step): 18 s on 4 vCPUs (AMD EPYC)"}], "hybrid functionals": [{"method": "B3LYP, from the polycrystal's moduli", "program": "dft", "structure_from": "B3LYP", "calculation": "small strains in a hybrid", "magnetic_order_of_its_ground_state": "ferromagnetic, undecided", "caution": "Some of these results are doubtful; see the notes after them.", "values": {"Debye temperature": 185}, "vCPU_hours": 2.2, "longest_run": "B3LYP relaxation in a fixed cell for the elastic constants (2 atoms, 8×8×8 k-mesh, spin-polarised, 1 step): 5.2 min on 16 vCPUs (Intel Xeon)", "notes_on_the_results": {"notes": ["The DFT code strained the relaxed crystal in B3LYP. Its stresses aren't corrected for its coarse k-mesh, since r²SCAN may not hold this insulator's state."]}}, {"method": "HSE06, from the polycrystal's moduli", "program": "dft", "structure_from": "HSE06", "calculation": "small strains in HSE06", "magnetic_order_of_its_ground_state": "ferromagnetic, undecided", "notes": ["The DFT code strained the relaxed crystal in HSE06. Its stresses aren't corrected for its coarse k-mesh, since r²SCAN may not hold this insulator's state."], "values": {"Debye temperature": 189}, "vCPU_hours": 2.7, "longest_run": "HSE06 relaxation in a fixed cell for the elastic constants (2 atoms, 9×9×9 k-mesh, spin-polarised, 1 step): 4.2 min on 16 vCPUs (Intel Xeon)"}, {"method": "PBE0, from the polycrystal's moduli", "program": "dft", "structure_from": "PBE0", "calculation": "small strains in a hybrid", "magnetic_order_of_its_ground_state": "ferromagnetic, undecided", "notes": ["The DFT code strained the relaxed crystal in PBE0. Its stresses aren't corrected for its coarse k-mesh, since r²SCAN may not hold this insulator's state."], "values": {"Debye temperature": 190}, "vCPU_hours": 2.1, "longest_run": "PBE0 relaxation in a fixed cell for the elastic constants (2 atoms, 9×9×9 k-mesh, spin-polarised, 1 step): 4.1 min on 16 vCPUs (AMD EPYC)"}, {"method": "r²SCAN0, from the polycrystal's moduli", "program": "dft", "structure_from": "r²SCAN0", "calculation": "small strains in a hybrid", "magnetic_order_of_its_ground_state": "ferromagnetic, undecided", "caution": "Some of these results are doubtful; see the notes after them.", "values": {"Debye temperature": 195}, "vCPU_hours": 4.2, "longest_run": "r²SCAN0 relaxation in a fixed cell for the elastic constants (2 atoms, 9×9×9 k-mesh, spin-polarised, 1 step): 8.0 min on 16 vCPUs (Intel Xeon)", "notes_on_the_results": {"notes": ["The DFT code strained the relaxed crystal in r²SCAN0. Its stresses aren't corrected for its coarse k-mesh, since r²SCAN may not hold this insulator's state.", "Its ground state's energy between orders doesn't measure the spins' coupling, since the opposed order's relaxation ended above its start."]}}]}, "without_a_value": [{"methods": ["Christoffel's equation for sound, on LDA"], "why": "It ran, and gave no value of this that we count. Its report says: Sound, from the elastic constants by the DFT code's LDA: not settled. A strained cell lies 3.0 meV per atom lower than it would if its stress were linear in the strain, so the stresses give no reliable elastic constants. That can happen where a strain lets an open shell's orbitals or spins settle into another state, or where the crystal is near an instability."}, {"methods": ["Christoffel's equation for sound, on BLYP"], "why": "It ran, and gave no value of this that we count. Its report says: Sound, from the elastic constants by the DFT code's BLYP: not settled. The energy jumps in a strained cell, as it does where the electrons end in another state, so the stresses give no reliable elastic constants."}, {"methods": ["Christoffel's equation for sound, on r²SCAN"], "why": "It ran, and gave no value of this that we count. Its report says: Sound, from the elastic constants by the DFT code's r²SCAN: not settled. The energy jumps in a strained cell, as it does where the electrons end in another state, so the stresses give no reliable elastic constants."}, {"methods": ["Christoffel's equation for sound, on r²SCAN+rVV10"], "why": "It ran, and gave no value of this that we count. Its report says: Sound, from the elastic constants by the DFT code's r²SCAN+rVV10: not settled. The energy jumps in a strained cell, as it does where the electrons end in another state, so the stresses give no reliable elastic constants."}, {"methods": ["small strains in a hybrid, on HSEsol"], "why": "It ran, and gave no value of this that we count. Its report says: There are no elastic constants in HSEsol. It has little or no gap there, and r²SCAN, which puts its 4f levels at the Fermi level, can't correct its stresses for the coarse k-mesh."}, {"methods": ["small strains in a hybrid, on r²SCANh"], "why": "It ran, and gave no value of this that we count. Its report says: There are no elastic constants in r²SCANh. It has little or no gap there, and r²SCAN, which puts its 4f levels at the Fermi level, can't correct its stresses for the coarse k-mesh."}]}